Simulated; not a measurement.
{"formula": "Ca3Al2P4", "space_group": "C2/c", "property": "point defect", "of": {"defect": "La on Ca's site", "site": ["Ca", "8f", 0.1206, 0.3708, 0.972]}, "method": {"name": "r²SCAN supercell at one k-point, searched from several starting structures in PBEsol, corrected for its size, and set against HSE06's band edges", "program": "VASP 6.6.1, with our DFT code for the band edges and the permittivity, and pydefect 0.10.1 for the correction", "known_error": "Twenty donors' levels were 0.15 eV from measured ones on average, but the seven deeper than 0.1 eV were 0.4 off and the worst 1.4; formation energies were 0.5 eV off for Schottky and Frenkel pairs, nearly all in halides, and a like calculation of neutral oxygen vacancies was 0.8 eV off."}, "notes": ["Where La has a partly filled d or f shell, its levels are less sure, since r²SCAN misplaces such a shell.", "Only the nearest neighbours are listed, so longer bonds may be left out.", "The remaining notes are on the crystal's structure and ground state.", "The gap in r²SCAN is typically 20 to 30% too narrow, by our tests."], "caution": "Some of these results are doubtful; see the notes after them.", "structure": {"cell": {"a": 12.631, "b": 9.821, "c": 6.46, "beta": 90.39}, "sites": [["Ca", "4e", 0, 0.0986, 0.25], ["Ca", "8f", 0.1206, 0.3708, 0.972], ["Al", "8f", 0.2037, 0.124, 0.5892], ["P", "8f", 0.1136, 0.3281, 0.4765], ["P", "8f", 0.1558, 0.0859, 0.9359]], "relaxed_in": "r²SCAN", "starting_structure": "a calculated one from the Materials Project"}, "values": {"host_band_gap_eV": 1.93, "stable_charges": [1, 0], "further_charges_may_be_stable": true, "transition_levels": [{"charges": "+1/0", "above_valence_band_eV": null, "below_conduction_band_eV": null}], "formation_energy_with_fermi_level_at_valence_band_top_eV": {"+1": -0.59, "0": null, "-1": 2.99, "-2": 5.19}, "formation_energy_with_fermi_level_in_mid_gap_eV": 0.37, "growth_for_these_energies": {"favours_the_defect": "most", "chemical_potentials_from_elements_at_0_K_eV": {"La": -2.15, "Ca": -1.59}, "in_equilibrium_with": ["elemental Al", "solid AlP from the Materials Project", "solid LaP from the Materials Project"]}, "unpaired_electrons": {"+1": 0, "0": 1}}, "ground_state": {"method": "r²SCAN", "program": "our DFT code", "energy_above_hull_meV_per_atom": 0, "magnetic_order": "none"}, "notes_on_the_results": {"notes": ["Charges from +1 to −3 were calculated, in a supercell of 54 atoms whose images lie 9.8 Å apart. There, at one mean-value k-point, away from Γ, VASP relaxed 21 defect structures with PBEsol, and then, with r²SCAN, the best at each charge that the defect held. A relaxation stops, often at its first step in the second functional, once it is predicted to gain under 4 meV more in the first or 8 meV in the second, and that gain is counted. One that runs out of steps may have up to 50 meV left. The size correction (after Kumagai and Oba) uses a static permittivity of 14 to 22 by axis. Of two sites it is on the one that is lowest at a charge of +1, by 0.10 eV in PBEsol. Its other charges were started only there, and on another site its levels may differ.", "Aligned by the mean electrostatic potential, HSE06's valence-band top lies 0.26 eV below r²SCAN's, and its conduction-band bottom 0.11 eV above r²SCAN's, whose gap is 1.56 eV with the supercell's settings. Unless it is said below, a deep level stays put while those edges move, so its depth changes by that edge's shift.", "It isn't known whether the defect can turn negative.", "At a charge of +1, it has 6 P at 2.87 to 3.22 Å and 1 Al at 3.40 Å, where Ca had 6 P at 2.84 to 3.29 Å and 1 Al at 3.36 Å. At a charge of 0 the defect has the localised electron. 46% of its orbital is on one La, with 7% on one Ca nearby. The La's 6 bonds to P, of 2.87 to 3.22 Å, change by between −0.02 and +0.08 Å. Farther out, one Ca at 4.19 Å moves most, by 0.11 Å inwards.", "The following capture's numbers are only for information, and aren't settled, since the energy of one of its two charges isn't. At a charge of 0 the defect can capture a hole from the valence-band top, which frees 1.61 eV. The atoms then move, by 1.6 amu^½ Å in mass-weighted distance, and give 0.20 eV to phonons, so the emission peaks at 1.42 eV. Of that relaxation, 0.10 eV is the correction for the cell's size, mostly for the ions' polarisation beyond it. The motion and its forces are only those within the cell. By the forces that set off that motion, the phonons' mean energy is 31 meV, and so the Huang–Rhys factor is 6.3. That makes the band 0.19 eV wide at half its height in the cold, and 0.25 eV at 300 K. The two states' parabolas cross 2.6 eV up, which is the classical barrier to capture without light. Any error in HSE06's gap passes into these energies.", "At a charge of 0 the electron settles on La, whose empty 4f levels r²SCAN puts too low, so that charge's energy and levels aren't settled.", "These numbers aren't settled, and are only for information. With the Fermi level at the valence-band top, the formation energy came out at 1.02 eV at a charge of 0. A localised carrier's energy is from an orbital of the distorted cell without it, and moves with its band edge from r²SCAN to HSE06. Counted from the valence-band top, the runs put the level (+1/0) at 1.61 eV.", "With the Fermi level at the valence-band top, the formation energy is 7.88 eV at a charge of −3. By these runs that charge is never stable, and in a larger cell the defect may not keep it.", "With the Fermi level less than 0.59 eV above the valence-band top its energy is below zero, so it would form until it had pushed the Fermi level back."]}, "run_times": {"this_property": ["Our DFT code, r²SCAN single point (18 atoms, 24 k-points): 9 s on 4 vCPUs (Intel Xeon Platinum 8375C).", "Our DFT code, HSE06 single point with band energies (18 atoms, 36 k-points, bands at 1 k-point): 3.3 min on 16 vCPUs (AMD EPYC).", "Our DFT code, r²SCAN single point with band energies (18 atoms, 50 k-points, bands at 4 k-points): 17 s on 4 vCPUs (Intel Xeon 6975P-C).", "Our DFT code, r²SCAN DFPT Γ-point phonons, permittivity and Born charges with their ground state (18 atoms, 48 k-points, further k-points of its own for the field's response): 5.5 min on 4 vCPUs (Intel Xeon 6975P-C).", "pydefect, finite-size charge corrections, 29 runs: 2 to 3 s each on 4 vCPUs (AMD EPYC), summing to 62 s.", "Its runs, timed or not, include those on the perfect crystal, and any on an element, but not those behind its hull of competing phases."]}}